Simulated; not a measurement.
{"material": "amorphous Zr₅₄Ti₂₄Ni₂₂", "nominal_atomic_percent": {"Ni": 22.0, "Ti": 24.0, "Zr": 54.0}, "how_its_cells_were_made": "The learned potential PET-MAD-S 1.6 cooled 6 melts of about 100 atoms (starting temperature 1700 to 2100 K) at 13 to 17 K/ps, with its pressure corrected to DFT's, to 45% of their starting temperature, and then to 300 K in a few ps. VASP, in r²SCAN at one k-point, without spin, then relaxed each glass's atoms and volume at 0 K. So fast a quench leaves more disorder than a real glass has, and the composition may really crystallise or unmix.", "cell": "Number 2 of 6. One cell's values scatter about the glass's.", "atoms_in_the_cell": {"Ni": 22, "Ti": 24, "Zr": 54}, "structure": {"method": "A learned potential's quench, relaxed in r²SCAN by VASP.", "cubic_cell_side_angstrom": 12.355, "positions_angstrom": {"Ni": [[3.8, 9.75, 6.17], [0.02, 10.47, 11.93], [3.88, 4.22, 6.98], [5.26, 3.94, 0.31], [5.21, 5.11, 10.57], [10.12, 1.07, 1.14], [1.74, 3.84, 8.57], [2.32, 1.61, 3.04], [7.29, 7.42, 2.34], [1.41, 5.47, 10.69], [7.28, 2.9, 7.66], [11.83, 10.9, 9.32], [7.29, 11.57, 11.24], [10.11, 4.98, 9.4], [1.85, 11.51, 2.85], [8.11, 0.19, 7.0], [11.44, 7.68, 5.93], [9.97, 10.14, 2.11], [1.04, 8.87, 8.7], [4.07, 9.02, 12.17], [2.41, 7.99, 1.43], [7.66, 2.17, 3.62]], "Ti": [[8.54, 5.18, 2.91], [9.34, 7.41, 7.53], [2.65, 9.32, 3.67], [0.03, 0.92, 8.61], [8.87, 2.18, 5.82], [4.96, 8.1, 1.99], [2.8, 3.72, 11.49], [9.66, 11.8, 9.25], [7.62, 9.78, 2.9], [2.19, 10.26, 0.84], [0.53, 7.31, 4.0], [1.71, 8.29, 6.31], [8.85, 4.69, 7.36], [2.18, 1.56, 10.03], [1.3, 5.66, 0.85], [3.66, 12.34, 8.23], [6.84, 5.84, 0.32], [12.04, 11.98, 1.73], [5.46, 9.23, 4.52], [7.49, 3.05, 1.29], [3.18, 3.73, 1.64], [8.84, 1.29, 11.5], [3.84, 6.19, 0.18], [11.36, 9.43, 7.44]], "Zr": [[5.41, 7.6, 10.39], [11.39, 6.16, 11.56], [10.0, 8.11, 3.74], [7.86, 9.62, 9.43], [7.33, 3.64, 10.51], [10.51, 5.3, 5.2], [10.2, 2.69, 3.09], [1.5, 5.3, 6.18], [1.73, 8.0, 11.03], [9.66, 2.25, 8.84], [5.35, 1.59, 11.93], [7.56, 0.05, 1.43], [4.41, 2.87, 9.08], [1.42, 11.15, 6.93], [6.36, 8.13, 7.33], [3.54, 12.12, 4.84], [5.65, 5.19, 2.78], [6.87, 9.31, 0.1], [2.19, 1.98, 6.7], [0.25, 2.87, 0.95], [6.8, 12.17, 4.46], [0.21, 0.9, 4.44], [3.06, 6.1, 8.8], [1.78, 11.13, 10.28], [9.76, 3.94, 12.35], [11.25, 5.57, 2.33], [2.87, 6.19, 3.21], [12.13, 3.55, 10.13], [6.88, 0.83, 9.27], [11.83, 0.73, 11.33], [8.34, 6.63, 10.18], [5.89, 11.06, 7.32], [9.76, 10.8, 12.07], [10.8, 8.64, 10.24], [10.7, 12.26, 6.64], [0.8, 3.8, 3.79], [2.49, 0.79, 0.6], [4.31, 6.7, 5.71], [9.24, 7.56, 0.72], [4.75, 11.16, 10.88], [5.48, 1.68, 6.33], [3.62, 9.24, 8.59], [9.71, 12.01, 3.79], [8.65, 9.86, 6.07], [5.12, 1.77, 2.69], [3.67, 3.45, 4.55], [12.11, 6.4, 8.36], [7.5, 7.0, 4.93], [11.63, 3.22, 6.87], [6.09, 5.23, 8.06], [12.13, 8.63, 1.4], [4.84, 11.07, 2.02], [6.75, 4.08, 5.13], [12.17, 10.19, 4.41]]}}, "density": {"method": "The volume that VASP's r²SCAN gave after the learned potential's quench.", "known_error": "Against 31 measured amorphous metals it was 3% high on average, and its root-mean-square error in a change was 9%.", "g_per_cm3": 6.49}, "resistivity": {"method": "Calculated by the Kubo–Greenwood formula, in r²SCAN without spin, by our plane-wave PAW DFT code, at 500 eV on a shifted 3×3×3 mesh. The formula's delta function is broadened to a half-width of 0.1 eV at 1/e of its height. The conductivity is averaged over the axes. The structure is VASP's relaxed one, with no thermal motion, so the temperature enters only by the Fermi function. Spin–orbit coupling, localisation beyond the cell, and a real sample's impurities, voids and surfaces are left out.", "known_error": "It narrowly missed our bar on 93 measured amorphous metals with under 40% of Mn, Fe and Co. It was about 10% low on average, and the root-mean-square error of the logarithm was 26% (32% among films), against 53% for one constant. By a split made afterwards, the 71 that are based on transition metals give 21% against 28%, with 83% of clearly different pairs in the right order, where our bar is 85%. All ten that measure over 300 µΩ cm came out at 0.4 to 0.7 of that. Only one of the 93 held nitrogen, and none was a boride or phosphide of an early transition metal.", "at_300_k_microohm_cm": 163.0, "at_other_broadenings_microohm_cm": {"0.05 eV": 172.0, "0.2 eV": 153.0, "0.4 eV": 143.0}, "notes_on_the_results": {"cautions": ["Among the checked alloys that were calculated at 100 to 200 µΩ cm, one constant did as well as this method (22%), so a small difference from another such alloy may not be real."]}}, "density_of_states": {"method": "Our sums over the same levels, in r²SCAN without spin, by our plane-wave PAW DFT code, each broadened by exp(−x²/s²) with s = 0.15 eV, and counting both spins.", "known_error": "It wasn't checked against measurements. A measured Sommerfeld coefficient is larger than the bare one, by the electrons' coupling to vibrations and spins.", "at_the_fermi_level_per_ev_and_atom": 1.1}, "run_times": ["r²SCAN ground state and Kubo–Greenwood sums in our DFT code (100 atoms): 401 s on 16 vCPUs (AMD EPYC)."]}